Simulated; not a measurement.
{"formula": "La2PdSn2", "space_group": "C2/m", "property": "electric field gradients and quadrupole couplings", "method": {"name": "r²SCAN", "program": "dft", "known_error": "In our tests on 74 crystals, none a known magnet or with a U, 83 quadrupole couplings lay typically 10% from the measured ones, but small ones can be far off, and in four salts with nearly degenerate d orbitals Fe's Mössbauer splittings were mostly 1.6 to 3 times too large."}, "notes": ["The gradients are for atoms at rest. Vzz is the tensor's principal value of largest size. A coupling is the size of eQVzz/h, for the isotope's tabulated quadrupole moment Q (Stone, IAEA, INDC(NDS)-0833, 2021). A site's number counts its element's sites in the structure's order.", "Spin–orbit coupling is left out, which can move the gradients at and beside Sn. In our tests it moved some heavy elements' by next to nothing, and Bi's in Bi₂Se₃ by over half.", "The gradients are those of the magnetic state, whose order, uneven filling of the orbitals or slight distortion can give a site a gradient or an asymmetry that the structure's symmetry forbids. Where it makes a site's atoms differ, the largest is given. An NQR line leaves out the hyperfine field of that order, which would split it."], "caution": "Some of these results are doubtful; see the notes after them.", "values": {"sites": {"La1": {"Vzz_1e21_V_per_m2": 5.09, "asymmetry": 0.54, "Vzz_axis": "towards a neighbouring Pd", "isotope": "139La", "quadrupole_coupling_size_MHz": 25.4, "highest_NQR_line_MHz": 5.27}, "La2": {"Vzz_1e21_V_per_m2": -5.4, "asymmetry": 0.25, "Vzz_axis": "towards a neighbouring Sn", "isotope": "139La", "quadrupole_coupling_size_MHz": 26.9, "highest_NQR_line_MHz": 5.73}, "Pd": {"Vzz_1e21_V_per_m2": null}, "Sn1": {"Vzz_1e21_V_per_m2": 17.4, "asymmetry": 0.03}, "Sn2": {"Vzz_1e21_V_per_m2": 16.9, "asymmetry": 0.2}}}, "structure": {"cell": {"a": 11.428, "b": 4.743, "c": 11.585, "beta": 117.89}, "sites": [["La", "4i", 0.0146, 0, 0.3356], ["La", "4i", 0.1867, 0, 0.1178], ["Pd", "4i", 0.2751, 0, 0.6598], ["Sn", "4i", 0.3513, 0, 0.44], ["Sn", "4i", 0.4782, 0, 0.1178]], "relaxed_in": "r²SCAN", "starting_structure": "a calculated one from the Alexandria database"}, "ground_state": {"method": "r²SCAN", "program": "dft", "energy_above_hull_meV_per_atom": 15, "magnetic_order": "ferromagnetic", "kind_of_order_is_decided_in_this_method": false}, "notes_on_the_results": {"notes": ["In 10²¹ V/m², Vzz comes out as +5.84 (asymmetry 0.20) at Pd. That isn't given as a value, since it's what is left of large parts that cancel, on which our codes have disagreed.", "At Sn1 and Sn2, a coarser mesh of k-points may change the gradient by up to a quarter, or by 0.04 × 10²¹ V/m² where it is small.", "The remaining notes are on the crystal's structure and ground state.", "The magnetic order is undecided, since the lowest states are too close to rank with confidence. DFT often gives a metal weak moments that the real one lacks, so this one's may not be real."]}, "run_times": {"this_property": ["r²SCAN single point with electric field gradients, 2 runs (10 atoms, spin-polarised): 2.5 min (800 k-points) and 4.9 min (1,512 k-points) on 16 vCPUs."]}}